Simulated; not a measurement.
{"formula": "CsNaAg2Cl4", "space_group": "I222", "property": "relaxed structure and formation energy", "method": {"name": "r²SCAN+rVV10", "program": "dft"}, "notes": ["A learned potential took the relaxation's first steps, and DFT finished it. No distortion of lower symmetry was looked for, except any that an order of spins or orbitals brings, so the crystal may be unstable against one.", "The hull is built from a list of measured and predicted phases of these elements, in the same method. Most of those were relaxed by a learned potential and then loosely by DFT, which in a few left the potential's cell as it was.", "In our tests the cohesive energies of 22 transition metals missed by 0.4 eV per atom on average, and a compound carries its elements' errors in proportion.", "The formation energy is relative to bcc Cs, bcc Na, fcc Ag and Cl₂ molecules.", "Our list of phases has no other structure of this formula, so none was compared.", "r²SCAN+rVV10 puts Cu's and Ag's filled d levels too high, so such a compound's gap is typically 1 to 2 eV too narrow, and can close."], "values": {"formation_energy_eV_per_atom": -1.399, "energy_above_hull_meV_per_atom": 65, "cohesive_energy_eV_per_atom": 3.09, "band_gap_eV": 2.35, "gap_is_direct": false, "least_direct_gap_eV": 3.21, "density_g_per_cm3": 3.73, "volume_Å3_per_atom": 28.58, "magnetic_order": "none", "dimensions_of_bonding": 3, "is_polar": false, "nearest_neighbours_Å": {"Ag–Cl": 2.41, "Na–Cl": 2.66, "Cs–Cl": 3.4}, "neighbours": {"Cs": "8 Cl (4 at 3.40 and 4 at 3.47 Å)", "Na": "4 Cl at 2.66 Å [NaCl₄ tetrahedron, angles 105 to 114°]", "Ag": "4 Cl (2 at 2.41 and 2 at 3.12 Å, the nearest two 178° apart) and 1 Ag at 2.95 Å [AgCl₄, with angles of 87, 92, 134 and 178°]", "Cl": "2 Ag at 2.41 and 3.12 Å, 1 Na at 2.66 Å and 2 Cs at 3.40 and 3.47 Å"}, "shortest_distances_of_other_pairs_Å": {"Na–Ag": 3.84}, "lowest_mixture_of_other_formulas": [{"formula": "CsAgCl2", "space_group": "Cmcm", "share_of_atoms": 0.5, "formation_energy_eV_per_atom": -1.518, "structure_is_from": "the Materials Project"}, {"formula": "AgCl", "space_group": "Fm-3m", "share_of_atoms": 0.25, "formation_energy_eV_per_atom": -0.673, "structure_is_from": "the Materials Project"}, {"formula": "NaCl", "space_group": "Fm-3m", "share_of_atoms": 0.25, "formation_energy_eV_per_atom": -2.147, "structure_is_from": "the Materials Project"}], "energy_above_that_mixture_meV_per_atom": 65}, "structure": {"cell": {"a": 7.087, "b": 7.644, "c": 8.439}, "sites": [["Cs", "2a", 0, 0, 0], ["Na", "2c", 0, 0, 0.5], ["Ag", "4j", 0, 0.5, 0.175], ["Cl", "8k", 0.2301, 0.1905, 0.3197]], "relaxed_in": "r²SCAN+rVV10", "before_relaxation": {"source": "a calculated one from the Alexandria database", "space_group": "I222", "cell": {"a": 7.208, "b": 8.033, "c": 8.913}, "sites": [["Cs", "2a", 0, 0, 0], ["Na", "2c", 0, 0, 0.5], ["Ag", "4j", 0, 0.5, 0.1702], ["Cl", "8k", 0.234, 0.1787, 0.3233]]}}, "notes_on_the_results": {"notes": ["Through its 4 Cl, Na shares corners with 8 Ag. Through its 4 Cl, Ag shares corners with 4 Na and 4 Ag (Ag–Cl–Ag 152°). That count leaves out Cs.", "No moments survive from a start with parallel spins.", "The band gap is indirect, from the zone-boundary point k = (0, 0, 1) to Γ. The least direct gap lies at a point near k = (0, 0, 0.36). Here k is in the reciprocal axes of the conventional cell."], "on_the_method": {"known_error": "On compounds with a large volume per atom in our tests, it missed measured formation enthalpies by 0.06 eV per atom and volumes by 1.7% on average. Its competing phases and elements may have used any of our builds. Put on one zero, their energies agreed within 0.13 meV per atom in nine of ten, but about one magnetic run in fifty ended in another state."}}, "run_times": {"relaxation_and_ground_state": ["The learned potential PET-MAD, first guess at the structure, which DFT may not use (8 atoms): 12 s on 4 vCPUs (Intel Xeon).", "r²SCAN+rVV10 single point, 2 runs (8 atoms): 21 s (45 k-points, spin-polarised) and 33 s (192 k-points) on 4 vCPUs (Intel Xeon).", "r²SCAN+rVV10 relaxation (8 atoms, 45 k-points, 6 steps): 37 s on 4 vCPUs (Intel Xeon).", "r²SCAN+rVV10 single point with band energies, 2 runs (8 atoms, 45 k-points): 15 s (bands at 16 k-points) and 21 s (bands at 51 k-points) on 4 vCPUs (Intel Xeon).", "Together these used 9.3 vCPU-minutes."]}}